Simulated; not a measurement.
{"formula": "Y3CuSnS7", "space_group": "P6_3", "property": "lattice thermal conductivity", "of": {"temperature_K": 600}, "method": {"name": "the phonons' Boltzmann equation with three-phonon, four-phonon and isotope scattering, and wave-like tunnelling between branches, on forces from r²SCAN", "program": "The DFT code, phono3py 4.13 and FourPhonon 1.3, with our own scripts for the force constants", "known_error": "In our test of r²SCAN near 300 K on 7 crystals with such strongly damped phonons, it was typically a factor of 1.4 from the measured value, and mostly too low."}, "notes": ["The crystal is taken as perfectly ordered, and any mixing of its elements on one kind of site, as in a solid solution, would usually lower the conductivity, and greatly if their masses differ widely.", "The conductivity is a mean over directions, for the perfect lattice as it is at 0 K, whether or not that survives to this temperature.", "The force constants were fitted to the forces in 58 randomly displaced supercells, with Born charges found by perturbation theory with r²SCAN.", "The strongest bonds set the cubic forces' share, which says little of a loosely held atom.", "The carriers' medians are weighted by the heat that each mode carries, and that of the free path needn't be the product of the other two. These medians follow whichever modes still carry the heat, so more scattering can raise them.", "Branches are counted from the lowest at each wavevector.", "The phonons' mesh has 225 wavevectors, and a listed mode's share of the heat is that of all its equivalent wavevectors together. The modes nearest Γ also stand for the longer waves that the mesh misses, so their shares, and those of the lowest frequencies, depend on the mesh.", "Tunnelling between branches is in the conductivity, and is left out of the shares of the heat and of the medians.", "The grains' walls are taken to scatter every phonon. The values by axis within one grain have the bulk crystal's tunnelling.", "An element's sites are numbered in the order in which the structure lists them.", "Wavevectors q are in the reciprocal axes of the conventional cell.", "The values leave out spin–orbit coupling.", "The remaining notes are on the crystal's structure and ground state.", "r²SCAN puts Cu's and Ag's filled d levels too high, so such a compound's gap is typically 0.6 to 1.1 eV too narrow, and can close."], "caution": "Some of these results are doubtful; see the notes after them.", "structure": {"cell": {"a": 9.736, "c": 6.259}, "sites": [["Y", "6c", 0.1526, 0.3602, 0], ["Cu", "2a", 0, 0, 0.3847], ["Sn", "2b", "1/3", "2/3", 0.5648], ["S", "2b", "1/3", "2/3", 0.184], ["S", "6c", 0.0831, 0.5612, 0.7449], ["S", "6c", 0.1161, 0.2607, 0.4173]], "relaxed_in": "r²SCAN", "starting_structure": "a calculated one from the Materials Project"}, "values": {"conductivity_W_per_m_K": 0.73, "conductivity_by_axis_W_per_m_K": {"a": 0.7, "b": 0.7, "c": 0.8}, "isotopically_pure_conductivity_W_per_m_K": 0.73, "conductivity_in_100_nm_grains_W_per_m_K": 0.66, "conductivity_by_axis_within_one_100_nm_grain_W_per_m_K": {"a": 0.64, "b": 0.64, "c": 0.71}, "frequency_below_which_heat_is_carried_in_100_nm_grains_cm-1": {"50%": 40, "90%": 126}, "percent_of_heat_by_the_lowest_three_branches_in_100_nm_grains": 68, "lattice_thermal_diffusivity_mm2_per_s": 0.39, "isochoric_heat_capacity_MJ_per_m3_K": 1.89, "heat_carriers": {"median_free_path_nm": 11, "median_speed_km_per_s": 2.2, "median_lifetime_ps": 4.3, "percent_of_heat_capacity_that_carries_half_the_heat": 0.44}, "frequency_below_which_heat_is_carried_cm-1": {"50%": 38, "90%": 115}, "percent_of_heat_by_frequency_cm-1": {"0 to 20": 7, "20 to 40": 50, "40 to 60": 18, "60 to 80": 8, "80 to 100": 5, "100 to 120": 3, "120 to 140": 3, "140 to 160": 2, "over 160": 5}, "percent_of_heat_by_branch": {"1": 30, "2": 23, "3": 19, "4": 2, "5": 2, "6": 2, "7 to 72": 22}, "modes_that_carry_the_most_heat": [{"branch": 1, "at": "q = (1/5, 0, 0)", "equivalent_wavevectors": 6, "frequency_cm-1": 21, "speed_km_per_s": 2.7, "lifetime_ps": 12, "percent_of_heat": 8.0}, {"branch": 3, "at": "q = (1/5, 0, 0)", "equivalent_wavevectors": 6, "frequency_cm-1": 39, "speed_km_per_s": 4.1, "lifetime_ps": 4.4, "percent_of_heat": 7.0}, {"branch": 1, "at": "q = (1/5, 0, 1/9)", "equivalent_wavevectors": 12, "frequency_cm-1": 23, "speed_km_per_s": 2.2, "lifetime_ps": 8.4, "percent_of_heat": 5.9}, {"branch": 3, "at": "q = (1/5, 0, 1/9)", "equivalent_wavevectors": 12, "frequency_cm-1": 47, "speed_km_per_s": 3.5, "lifetime_ps": 3.1, "percent_of_heat": 5.7}, {"branch": 2, "at": "q = (1/5, 0, 1/9)", "equivalent_wavevectors": 12, "frequency_cm-1": 27, "speed_km_per_s": 2.5, "lifetime_ps": 5.8, "percent_of_heat": 5.6}, {"branch": 2, "at": "q = (1/5, 0, 0)", "equivalent_wavevectors": 6, "frequency_cm-1": 23, "speed_km_per_s": 2.6, "lifetime_ps": 7.5, "percent_of_heat": 4.9}, {"branch": 3, "at": "q = (0, 0, 1/9)", "equivalent_wavevectors": 2, "frequency_cm-1": 26, "speed_km_per_s": 4.2, "lifetime_ps": 11, "percent_of_heat": 4.4}, {"branch": 1, "at": "q = (0, 0, 1/9)", "equivalent_wavevectors": 2, "frequency_cm-1": 16, "speed_km_per_s": 2.6, "lifetime_ps": 24, "percent_of_heat": 3.7}], "heat_capacity_weighted_anharmonic_linewidth_percent_of_frequency": 5.2, "cubic_forces_at_classical_thermal_displacements_percent_of_harmonic": 25, "four_phonon_percent_of_heat_carrying_phonons_scattering": 15, "tunnelling_percent_of_conductivity": 37}, "ground_state": {"method": "r²SCAN", "program": "dft", "energy_above_hull_meV_per_atom": 15, "magnetic_order": "none"}, "notes_on_the_results": {"notes": ["The conductivity would be 12% higher without four-phonon scattering, and unchanged in the relaxation-time approximation.", "Our own correction for the longest sound waves, which phono3py's mesh samples poorly, gives 12% of the conductivity.", "Tunnelling isn't calculated again for the mean values without four-phonon scattering, with one isotope of each element and in grains, but is held at 0.27 W/(m K).", "By the fitted force constants, the lowest optical mode at Γ is 45 cm⁻¹, moving the atoms mostly perpendicular to c, with 79% of its kinetic energy on Y and 20% on S (11% on S2); and the lowest mode of the waves that double the cell, at M, is 44 cm⁻¹, moving the atoms mostly perpendicular to c, with 48% of its kinetic energy on Y, 26% on Sn and 26% on S (16% on S2).", "At 600 K its phonons are strongly damped. Heat then also shifts their frequencies, which is left out, and can change the value by a third or more.", "A separate calculation of its harmonic spectrum, by frozen waves, found no imaginary mode at its own wavevectors."]}, "run_times": {"this_property": ["Drawing of randomly displaced supercells: 3 s on 4 vCPUs (AMD EPYC).", "r²SCAN single point, 62 runs: from 13 s (72 atoms, 4 k-points) to 77 s (120 atoms, 6 k-points) on 16 vCPUs (AMD EPYC), summing to 29 min.", "r²SCAN DFPT permittivity and Born charges with their ground state (24 atoms, 45 k-points, further k-points of its own for the field's response): 65 s on 16 vCPUs (AMD EPYC).", "phono3py and FourPhonon, phonon Boltzmann transport with three-phonon scattering and randomly sampled four-phonon processes, after a fit of force constants to given forces (24 atoms, 225 three-phonon q-points): 2.5 min on 16 vCPUs (AMD EPYC).", "Together these used 8.7 vCPU-hours."]}}